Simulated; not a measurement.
{"formula": "NpPuS3", "space_group": "Pnma", "property": "band gap", "method": {"name": "HSE06, without phonons or spin–orbit coupling", "program": "dft", "known_error": "We have no test on such magnets, and in our tests on four magnetic dioxides of actinides HSE06 missed the measured gap by 0.3 eV on average."}, "notes": ["The least direct gap is taken within one spin.", "HSE06 with spin–orbit coupling isn't set up here for magnets.", "Spin–orbit coupling, which is left out, splits a partly filled f shell, and may change this gap markedly.", "Coordinates of k are in the reciprocal axes of the conventional cell.", "The remaining notes are on the crystal's structure and ground state.", "A partly filled 5f shell has several states in r²SCAN, and a calculation can end in one that is up to 0.1 eV per atom above the lowest, with another gap and another ranking of the magnetic orders.", "The ground state's moments on neptunium and plutonium are the spins alone, without the orbital moments that spin–orbit coupling brings. The real moments on neptunium and plutonium, and their order, may be quite different, or they may vanish.", "r²SCAN puts the filled 5f levels of neptunium and plutonium too high and the empty ones too low, which can close a gap, and then makes its magnetic order unreliable.", "r²SCAN can give a metal moments that are too large, or that the real one lacks, and can choose the wrong order."], "caution": "The crystal's structure or ground state is in some doubt; see the notes after the results.", "values": {"band_gap_eV": 0.11, "gap_type": "indirect", "valence_top_at": "zone-boundary point k = (0.5, 0, 0)", "conduction_bottom_at": "Γ", "least_direct_gap_eV": 0.2, "least_direct_gap_at": "Γ", "band_gap_with_spin_orbit_eV": null}, "structure": {"cell": {"a": 7.527, "b": 3.989, "c": 15.337}, "sites": [["Np", "4c", 0.2413, 0.25, 0.0405], ["Pu", "4c", 0.3758, 0.25, 0.7859], ["S", "4c", 0.1244, 0.25, 0.4283], ["S", "4c", 0.3446, 0.25, 0.2198], ["S", "4c", 0.4861, 0.25, 0.6057]], "relaxed_in": "r²SCAN", "starting_structure": "a calculated one from the Alexandria database"}, "ground_state": {"method": "r²SCAN", "program": "dft", "energy_above_hull_meV_per_atom": 0, "band_gap_eV": 0.0, "band_gap_with_spin_orbit_eV": 0.0, "magnetic_order": "ferromagnetic"}, "notes_on_the_results": {"notes": ["Both edges belong to the majority spin.", "The remaining notes are on the crystal's structure and ground state.", "The ground state's bands, in r²SCAN, touch or overlap only slightly, and that functional can close a real gap.", "Spin–orbit coupling takes the ground state's density of states at the Fermi level from 0.06 to 0.09 per eV per atom."]}, "run_times": {"this_property": ["HSE06 single point with band energies, 3 runs (20 atoms, 32 k-points, spin-polarised): from 18 min to 33 min (both of those: bands at 8 k-points) on 32 vCPUs (Intel Xeon), summing to 73 min.", "PBEsol+U single point, with its SCF unconverged (20 atoms, 6 k-points, spin-polarised): 2.4 min on 4 vCPUs (Intel Xeon).", "PBEsol+U single point, 2 runs (20 atoms, 6 k-points, spin-polarised): 67 s to 11 min each on 4 vCPUs (Intel Xeon).", "PBEsol+U search for the lowest filling of the orbitals (20 atoms, 6 k-points, spin-polarised, light settings): 5.8 min on 4 vCPUs (Intel Xeon).", "Together these used 40 vCPU-hours."]}}